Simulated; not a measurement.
{"formula": "Fe5ZnAl2", "space_group": "I4/mmm", "property": "magnetocrystalline anisotropy and orbital moments", "method": {"name": "r²SCAN with spin–orbit coupling, in the projected form, by second variation, summed by tetrahedra, without the spins' canting", "program": "dft", "known_error": "On 20 ferromagnetic metals in our tests, given their measured structures and orders, it had the measured easy direction for 16 and the anisotropy constant within a factor of two for 10, but another order can reverse its sign. r²SCAN has no unique form for spins that can tilt. On 60 random magnets with small cells, in the DFT code but with smearing, older PAW data and coarser k-meshes, the spin–orbit part in its multicollinear form, which we trust less, differed from the projected form's by a median of 21%, and had the other sign for 6."}, "notes": ["The anisotropy field is 2K/M, the magnetic hardness is √(K/μ₀M²), and the bound on the energy product is for a coercivity as large as that field.", "The anisotropy is for 0 K, and includes the dipolar energy. We haven't tested the orbital moments against measurements.", "An element's sites are numbered as they come in the structure.", "The remaining notes are on the crystal's structure and ground state.", "r²SCAN puts the magnetic metals Cr, Fe and Co too low in energy beside many of their compounds, so one that has been made can seem unstable, most of all where that element is among its competing phases.", "r²SCAN can give a metal moments that are too large, or that the real one lacks, and can choose the wrong order."], "caution": "The crystal's structure or ground state is in some doubt; see the notes after the results.", "structure": {"cell": {"a": 5.989, "c": 5.53}, "sites": [["Fe", "2a", 0, 0, 0], ["Fe", "8f", 0.25, 0.25, 0.25], ["Zn", "2b", 0, 0, 0.5], ["Al", "4c", 0, 0.5, 0]], "relaxed_in": "r²SCAN", "starting_structure": "a calculated one from the Alexandria database"}, "values": {"anisotropy_constant_MJ_per_m3": 0.53, "anisotropy_energy_meV_per_magnetic_atom": 0.066, "easy_axis": "c", "direction_is_clear_of_the_k_point_error": true, "anisotropy_field_T": 0.95, "magnetic_hardness_parameter": 0.58, "bound_on_the_energy_product_kJ_per_m3": 394, "spin_magnetisation_T": 1.41, "orbital_moments_μB": {"spins along c": {"Fe1": 0.048, "Fe2": 0.064, "Zn": -0.002, "Al": -0.003}, "spins along a": {"Fe1": 0.048, "Fe2": 0.07, "Zn": -0.002, "Al": -0.002}}}, "ground_state": {"method": "r²SCAN", "program": "dft", "energy_above_hull_meV_per_atom": 125, "magnetic_order": "ferromagnetic"}, "notes_on_the_results": {"notes": ["Spin–orbit coupling is added to the collinear state by second variation. In r²SCAN the spin moments within atomic spheres are Fe1 2.66, Fe2 2.55, Zn −0.07, Al −0.11 μB.", "The easy axis is c. Spins at right angles to it, along a, cost 0.066 meV per magnetic atom more, so K = 0.53 MJ/m³, to within about 0.08 from the k-points and how they are summed.", "In meV per magnetic atom, the energy along a less that along c is made of +0.0385 from spin–orbit coupling in second variation with smearing, +0.0209 from removing the smearing and +0.0062 from the dipolar fields between the atoms (without a sample's shape). Half the change in each element's spin–orbit energy is Fe +0.0207, Zn +0.0170, Al +0.0010. That splits what two elements cause together equally between them, and would add up to the first part if second order were exact. The shares leave out what removing the smearing adds, so they are at best a rough guide to which element causes the anisotropy.", "Orbital moments are means over a site's atoms, projected on orthogonalised (Löwdin) atomic orbitals, in second variation, and positive where parallel to the atom's spin.", "The dipolar part is summed over the spin density of the run without spin–orbit coupling. It leaves out each atom's field on itself, taking an atom to be all the points that lie nearest to it. With touching spheres as the atoms, it would be +0.007 meV per magnetic atom, in place of +0.006.", "In its projected form, r²SCAN sees the spin density only along the direction that is being tested, so a tilt of the spins away from that direction has no exchange field. Symmetry lets the spins cant when they lie along some of these directions. The projected form leaves out the energy of that canting, which can exceed the whole anisotropy, and reverse its sign.", "The finest k-mesh has 13,824 points. The directions' energies are summed on it by tetrahedra, which have no smearing but converge more slowly with the k-mesh. The density, the spin and orbital moments and the elements' shares have a Gaussian smearing of 0.1 eV. The PAW data and the cutoff, of 561 eV, are the defaults of the DFT code.", "The remaining notes are on the crystal's structure and ground state.", "Started from a learned potential's guess instead, DFT relaxes the crystal into another form, with space group I4/mmm and 12.44 Å³ per atom, which is 81 meV per atom lower, and which the energy above the hull doesn't count."]}, "run_times": {"this_property": ["r²SCAN single point (8 atoms, 8×8×8 k-mesh, spin-polarised): 15 s on 4 vCPUs (Intel Xeon).", "NumPy and SciPy, dipolar sum over the spin density: 3 s on 4 vCPUs (Intel Xeon).", "r²SCAN single point with force-theorem magnetic anisotropy, continued from the converged state, 2 runs (8 atoms, 8×8×8 k-mesh, spin-polarised): 2.8 min (16×16×16 k-mesh for the non-self-consistent bands) and 6.8 min (24×24×24 k-mesh for the non-self-consistent bands) on 4 vCPUs (Intel Xeon).", "Together these used 40 vCPU-minutes."]}}